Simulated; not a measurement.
{"formula": "Ag2Au6Sb", "space_group": "Cmmm", "property": "relaxed structure and formation energy", "method": {"name": "r²SCAN", "program": "dft", "known_error": "On alloys and other crystals with few anions or none in our tests, it missed measured formation enthalpies by 0.05 eV per atom and volumes by 1.5% on average. Its competing phases and elements may have used any of our builds. Put on one zero, their energies agreed within 0.13 meV per atom in nine of ten, but about one magnetic run in fifty ended in another state."}, "notes": ["A learned potential took the relaxation's first steps, and DFT finished it. No distortion of lower symmetry was looked for, except any that an order of spins or orbitals brings, so the crystal may be unstable against one.", "The values with spin–orbit coupling rest on a further run, with no atom moved. All the others leave it out.", "The hull is built from a list of measured and predicted phases of these elements, in the same method. Most of those were relaxed by a learned potential and then loosely by DFT, which in a few left the potential's cell as it was.", "In our tests the cohesive energies of 22 transition metals missed by 0.4 eV per atom on average, and a compound carries its elements' errors in proportion.", "The states at the Fermi level are averaged over about 0.1 eV.", "A label such as Au1 counts that element's sites, in the structure's order.", "The formation energy is relative to fcc Ag, fcc Au and rhombohedral Sb.", "Our list of phases has no other structure of this formula, so none was compared."], "values": {"formation_energy_eV_per_atom": 0.046, "energy_above_hull_meV_per_atom": 107, "cohesive_energy_eV_per_atom": 3.16, "band_gap_eV": 0.0, "states_at_fermi_level_per_eV_per_atom": 0.3, "unenhanced_sommerfeld_coefficient_mJ_per_K2_per_mol_of_atoms": 0.7, "density_g_per_cm3": 14.89, "volume_Å3_per_atom": 18.83, "magnetic_order": "none", "formation_energy_with_spin_orbit_eV_per_atom": 0.054, "band_gap_with_spin_orbit_eV": 0.0, "states_at_fermi_level_with_spin_orbit_per_eV_per_atom": 0.32, "dimensions_of_bonding": 3, "is_polar": false, "nearest_neighbours_Å": {"Au–Au": 2.7, "Au–Sb": 2.79, "Ag–Ag": 2.9}, "neighbours": {"Ag": "2 Ag at 2.90 Å and 10 Au (4 at 2.96, 2 at 2.99 and 4 at 3.01 Å)", "Au1": "7 Au (1 at 2.70, 2 at 2.90 and 4 at 3.02 Å), 2 Ag at 2.99 Å and 2 Sb at 3.07 Å", "Au2": "6 Au at 2.71 to 3.02 Å, 1 Sb at 2.79 Å and 4 Ag (2 at 2.96 and 2 at 3.01 Å)", "Sb": "8 Au (4 at 2.79 and 4 at 3.07 Å) and 2 Sb at 2.90 Å"}, "lowest_mixture_of_other_formulas": [{"formula": "AgAu3", "space_group": "Pm-3m", "share_of_atoms": 0.741, "formation_energy_eV_per_atom": -0.06, "structure_is_from": "the Materials Project"}, {"formula": "AuSb2", "space_group": "Pa-3", "share_of_atoms": 0.167, "formation_energy_eV_per_atom": -0.059, "structure_is_from": "the Materials Project"}, {"formula": "Ag2Au3", "space_group": "P4/m", "share_of_atoms": 0.093, "formation_energy_eV_per_atom": -0.071, "structure_is_from": "OQMD"}], "energy_above_that_mixture_meV_per_atom": 107}, "structure": {"cell": {"a": 8.119, "b": 14.407, "c": 2.897}, "sites": [["Ag", "4i", 0, 0.1851, 0], ["Au", "4g", 0.1661, 0, 0], ["Au", "8q", 0.1844, 0.3363, 0.5], ["Sb", "2c", 0.5, 0, 0.5]], "relaxed_in": "r²SCAN", "before_relaxation": {"source": "a calculated one from the Alexandria database", "space_group": "C2/m", "cell": {"a": 14.636, "b": 8.116, "c": 2.94, "beta": 92.58}, "sites": [["Ag", "4i", 0.3139, 0, 0.0073], ["Au", "4g", 0, 0.3312, 0], ["Au", "8j", 0.1632, 0.1851, 0.4988], ["Sb", "2c", 0, 0, 0.5]]}}, "notes_on_the_results": {"notes": ["The crystal's relaxation began in space group C2/m with 9 atoms in the primitive cell, and ended within 0.03 Å of the higher symmetry of space group Cmmm.", "No lower state came from starting with parallel spins."]}, "run_times": {"relaxation_and_ground_state": ["The learned potential PET-MAD, first guess at the structure, which DFT may not use (9 atoms): 13 s on 4 vCPUs (AMD EPYC).", "r²SCAN single point, 4 runs (9 atoms): from 20 s (64 k-points, spin-polarised) to 38 s (180 k-points, spin-polarised, light settings) on 4 vCPUs (Intel Xeon), summing to 1.9 min.", "r²SCAN relaxation, 3 runs (9 atoms): from 13 s (540 k-points, 4 steps) to 43 s (240 k-points, 6 steps) on 16 vCPUs, summing to 71 s.", "r²SCAN single point with band energies (9 atoms, 270 k-points, bands at 363 k-points): 26 s on 16 vCPUs (Intel Xeon).", "r²SCAN single point with density of states (9 atoms, 108 k-points, 864-point k-mesh for the density of states): 17 s on 16 vCPUs (Intel Xeon).", "r²SCAN+SOC single point with density of states (9 atoms, 108 k-points, 864-point k-mesh for the density of states): 87 s on 16 vCPUs (Intel Xeon).", "Together these used 62 vCPU-minutes."]}}